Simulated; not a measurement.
{"formula": "Sr2Mn3As2O2", "space_group": "I4/mmm", "property": "surface energy and work function", "of": {"face": "(1 1 4)", "terminations": ["Mn, with SrAs at 0.83 Å beneath it as cut", "SrAs, with Mn2O2 at 0.41 Å beneath it as cut"]}, "method": {"name": "r²SCAN on a slab", "program": "dft", "known_error": "In our r²SCAN tests on four faces of Fe and Ni, work functions were 0.25 to 1.0 eV too low, and Fe's mean surface energy matched measurement; other magnets' are untested."}, "notes": ["The slab was started in the crystal's magnetic order, and no other was tried at the face.", "The surface stress is rough: in our test on one face of a metal, it went from 0.8 to 1.9 N/m with the mesh and the thickness.", "The moments are sizes, for each element's outermost atoms, however deep those lie. Each is within a sphere whose radius is about 0.4 of its atom's shortest bond, so a change in that bond at the face changes the value by that alone.", "The slab's two sides differ, so its energy and stress are their means, and any pair of numbers is in the order of the terminations.", "The slab is bare and stoichiometric. A learned potential (PET-OMat) chose its cut and starting positions, from which r²SCAN relaxed it, with its middle held. A reconstruction may have been missed, and no other thickness was tried.", "The remaining notes are on the crystal's structure and ground state.", "r²SCAN can give a metal moments that are too large, or that the real one lacks, and can choose the wrong order.", "r²SCAN's large moments on Mn made several metals' volumes over 5% too large in our tests."], "caution": "Some of these results are doubtful; see the notes after them.", "values": {"mean_surface_energy_J_per_m2": 1.01, "work_function_eV": [3.85, 2.85], "mean_tensile_surface_stress_averaged_over_directions_N_per_m": 0.6, "outer_atoms_move_out_from_slab_middle_A": [{"Mn": -0.26}, {"Sr": -0.07, "As": -0.01}], "moment_within_spheres_of_topmost_atoms_μB": [{"Mn": 3.84}, {"Mn": 3.9}], "their_moment_within_spheres_in_the_crystal_μB": [{"Mn": 3.85}, {"Mn": 3.87}]}, "structure": {"cell": {"a": 4.113, "c": 18.816}, "sites": [["Sr", "4e", 0, 0, 0.4129], ["Mn", "2a", 0, 0, 0], ["Mn", "4d", 0, 0.5, 0.25], ["As", "4e", 0, 0, 0.1699], ["O", "4c", 0, 0.5, 0]], "relaxed_in": "r²SCAN", "starting_structure": "a calculated one from the Materials Project", "slab": {"atoms": 90, "thickness_A": 12.4, "surface_cell": {"a": 5.82, "b": 22.12, "gamma": 90.1}}}, "ground_state": {"method": "r²SCAN", "program": "dft", "energy_above_hull_meV_per_atom": 0, "magnetic_order": "antiferromagnetic"}, "notes_on_the_results": {"notes": ["Those differ slightly, which adds to the error of any difference between the runs, and can by itself fail a check.", "The cut breaks 6.2 Mn–As (2.55 Å), 6.2 Sr–As (3.30 Å), 6.2 Sr–O (2.63 Å), 3.1 Mn–Mn (2.91 Å) and 3.1 Mn–O (2.05 to 2.06 Å) bonds per nm², besides 1.6 Mn–As (3.20 Å) contacts, for the two new faces together.", "Another cut of this face gives 1.0 J/m².", "The remaining notes are on the crystal's structure and ground state.", "In its magnetic order, a distortion strains the crystal by up to 0.2%, which is averaged out in the structure that is given."]}, "run_times": {"this_property": ["The learned potential PET-OMat, first guess at the structure, which DFT may not use (18 atoms): 10 s on 4 vCPUs (AMD EPYC).", "The learned potential PET-OMat, screening and relaxations of candidate slabs, 5 runs: from 42 s (at most 96 atoms, 1 face) to 2.6 min (at most 96 atoms, 12 faces) on 16 vCPUs (AMD EPYC), summing to 7.1 min.", "r²SCAN relaxation in a fixed cell, 3 runs (spin-polarised, cell with vacuum): from 69 s (18 atoms, 81 k-points, 6 steps) to 23 min (72 atoms, 14 k-points, 14 steps) on 16 vCPUs (AMD EPYC), summing to 31 min.", "r²SCAN relaxation in a fixed cell (90 atoms, 14 k-points, spin-polarised, cell with vacuum, 10 steps): 13 min on 32 vCPUs (AMD EPYC).", "r²SCAN single point, 8 runs (spin-polarised): from 73 s (18 atoms, 784 k-points) to 15 min (90 atoms, 30 k-points, cell with vacuum) on 16 vCPUs (AMD EPYC), summing to 48 min.", "r²SCAN relaxation in a fixed cell (36 atoms, 49 k-points, spin-polarised, cell with vacuum, 6 steps): 22 min on 16 vCPUs (AMD EPYC).", "r²SCAN single point (36 atoms, 100 k-points, spin-polarised, cell with vacuum): 16 min on 16 vCPUs (AMD EPYC).", "Together these used 40 vCPU-hours.", "These runs were for 5 cuts of its faces together."]}}